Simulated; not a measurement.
{"formula": "Zr2Ru6C", "space_group": "Fm-3m", "property": "optical response and colour of a metal", "method": {"name": "r²SCAN", "program": "dft", "known_error": "In our tests on 21 metals, its reflectance near 633 nm missed the measured one by 4 percentage points in the median, but by 19 to 28 in copper, TiN and AuAl₂, and in an earlier test by 38 in VN."}, "notes": ["The spectrum is that of independent particles, without local fields or spin–orbit coupling. The free electrons' damping isn't calculated, but taken as 0.1 eV. The transitions between bands are smeared by 0.1 eV, and their lifetimes, which would smooth peaks and dips, are left out.", "A reflectance is a flat surface's at normal incidence, and the colour is that of its mirror reflection in daylight. They and ε are means over polarisations. The film is free-standing and has that mean ε, and the sunlight is AM1.5G. The sphere is far smaller than the wavelength, and a value for a range is a mean over photon energy. The dip is the lowest clear local minimum from 390 to 750 nm, and its place is only rough.", "The lowest plasmon is taken as the first energy at which ε₁ rises through zero with an ε₂ under 2, or under 5 if that zero is sharp. The strongest peak of energy loss can lie far higher. Over 8 eV ε₁ often grazes zero, so the plasmon can be many eV wide, and another zero could have counted. Its energy hasn't been tested against measurement."], "values": {"unscreened_plasma_energy_of_free_electrons_eV": 5.34, "lowest_plasmon_eV": 11.54, "interband_onset_eV": null, "reflectance_percent": {"450 nm": 53, "550 nm": 50, "633 nm": 48, "650 nm": 47}, "permittivity_at_633_nm": {"ε1": 8.9, "ε2": 19}, "dip_in_reflectance": {"wavelength_nm": 500, "reflectance_percent": 44}, "interband_ε2": {"0.5 eV": 97, "0.75 eV": 51, "1 eV": 37, "1.25 eV": 23, "1.5 eV": 18, "2 eV": 19, "3 eV": 33, "5 eV": 12}, "colour_CIELAB": {"L*": 75, "a*": 3, "b*": -3, "C*": 4}, "sunlight_absorbed_by_an_opaque_piece_percent": 40, "daylight_through_a_10_nm_film_percent": 22, "absorption_of_a_small_sphere_in_water_um2_per_um3": {"400 to 700 nm": 8.3, "700 to 1350 nm": 6.0}, "mean_interband_ε2_from_800_to_2500_nm": 39}, "structure": {"cell": {"a": 7.988}, "sites": [["Zr", "8c", 0.25, 0.25, 0.25], ["Ru", "24e", 0.2571, 0, 0], ["C", "4a", 0, 0, 0]], "relaxed_in": "r²SCAN", "starting_structure": "a calculated one, made by putting other elements into a structure from the Materials Project or the Crystallography Open Database and relaxing it with the learned potential PET-OMat"}, "ground_state": {"method": "r²SCAN", "program": "dft", "energy_above_hull_meV_per_atom": 44, "magnetic_order": "none"}, "notes_on_the_results": {"notes": ["The mean ε₁ first rises through zero at 1.66 eV, but with an ε₂ of 17 that is too damped to count as a plasmon. The lowest zero that is sharp, or has little loss, is the plasmon at 11.54 eV.", "Up to 8 eV, the mean ε₂ of the transitions between bands has local peaks of 21 at 2.2 eV and 35 at 3.1 eV. It is already over 1 at 0.3 eV, the lowest energy that is looked at, so no onset is given. A clear window, in which it stays under 1 just above the plasmon, is looked for only where the plasmon lies under 5 eV.", "Between 0.5 and 5 eV, a small sphere of it in water absorbs with its most prominent peak at 2.40 eV, where its cross-section for each volume is 11 μm² per μm³ and ε is 6.9 + 17i. By 5 eV that cross-section has risen further, to 44. The sphere's plasmon needs ε₁ near −3.5 and a small ε₂."]}, "run_times": {"this_property": ["r²SCAN single point with independent-particle optics (9 atoms, 8×8×8 k-mesh, 144 bands, k·p interpolation between the k-points): 48 s on 4 vCPUs (AMD EPYC)."]}}